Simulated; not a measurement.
{"formula": "YbAs", "space_group": "Fm-3m", "property": "the band gap in LAK, TASK, mTASK or HLE17, semilocal stand-ins for a hybrid", "method": {"name": "a meta-GGA made for gaps, starting from the crystal as relaxed in r²SCAN", "program": "VASP 6.6.1", "settings": {"functional": "LAK"}, "run_in": "LAK", "in_general": "Each meta-GGA is self-consistent on the ground state's structure and magnetic order, without spin–orbit coupling. Against measured gaps, our mean signed errors for s–p semiconductors and for insulators over 4.5 eV were: TASK +0.1 and −0.5 eV, mTASK +0.4 and +0.5, LAK −0.2 and −2.4, HLE17 −0.3 and −1.7, and r²SCAN −0.6 and −2.5. All were low for oxides with empty d shells, and TASK averaged −0.7 in oxides and fluorides. VASP gives the levels, and our own scripts find the band edges. Any check in GPAW calls Libxc through a wrapper of our own for LAK and HLE17, and makes some of its PAW files afresh.", "caveats": ["In an insulator, potentials of this kind put the f levels of Yb too near the Fermi level. So a real gap that involves them usually comes out too small, and is often missing where the shell holds electrons."]}, "notes": ["In an insulator, potentials of this kind put the f levels of Yb too near the Fermi level. So a real gap that involves them usually comes out too small, and is often missing where the shell holds electrons."], "values": {"band_gap_in_LAK_in_eV": 0, "excess_of_the_least_direct_gap_over_the_band_gap_in_LAK_in_eV": null}, "structure": {"cell": {"a": 5.777}, "sites": [["Yb", "4a", 0, 0, 0], ["As", "4b", 0.5, 0.5, 0.5]], "relaxed_in": "r²SCAN", "starting_structure": "a measured one from the Crystallography Open Database"}, "notes_on_the_results": {"notes": ["Band gap in LAK, by VASP, on the structure and in the magnetic order that r²SCAN gave: none, so it is a metal. It keeps the ground state's symmetry and order of moments, so a gapped state with the orbitals or the charges ordered otherwise would be missed.", "Band gap in r²SCAN itself, by our DFT code in the ground state: none, so it is a metal.", "Moments within atomic spheres in LAK: Yb 0.41 μB (r²SCAN has 0.47)."]}, "run_times": {"this_calculation": ["VASP, LAK ground state and band-edge search, including its r²SCAN start (4 atoms, 216 k-points, spin-polarised): 8.3 min on 16 vCPUs (Intel Xeon)."]}}